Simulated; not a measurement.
{"formula": "La2PdAg2", "space_group": "Amm2", "property": "Bader charges", "method": {"name": "r²SCAN, with Bader's analysis of the density", "program": "our DFT code", "known_error": "In our tests on over 100 crystals, our DFT code's and VASP's mean charges of an element differed by 0.01 e in the median, and by about 0.3 e at most, in perchlorates, where our DFT code's match a calculation with all the electrons."}, "notes": ["Sites are numbered by element in the order of the structure's list, and are given only where an element's atoms differ by 0.05 e or more.", "A Bader charge is not an oxidation state: in a salt it's usually smaller, and in an alloy it also counts how the atoms share the space.", "Our own script averages the atoms' charges, and gives any maximum of the density on a bond between two like atoms of a non-metal or metalloid to those atoms.", "Electrons between the atoms, as in an electride, count as an atom's unless the density has a maximum there."], "values": {"mean_charges_e": {"La": 1.44, "Pd": -1.05, "Ag": -0.92}, "charges_of_unlike_sites_e": {"Ag1": -1.0, "Ag2": -0.83}, "mean_basin_volumes_Å3": {"La": 23.8, "Pd": 24.6, "Ag": 27.1}}, "structure": {"cell": {"a": 3.925, "b": 4.25, "c": 15.155}, "sites": [["La", "2a", 0, 0, 0], ["La", "2a", 0, 0, 0.2484], ["Pd", "2b", 0.5, 0, 0.4393], ["Ag", "2b", 0.5, 0, 0.6283], ["Ag", "2b", 0.5, 0, 0.8223]], "relaxed_in": "r²SCAN", "starting_structure": "a calculated one from the Alexandria database"}, "ground_state": {"method": "r²SCAN", "program": "our DFT code", "energy_above_hull_meV_per_atom": 53, "magnetic_order": "none"}, "run_times": {"this_property": ["Our DFT code, r²SCAN single point with Bader charges (5 atoms, 672 k-points): 42 s on 4 vCPUs (AMD EPYC)."]}}